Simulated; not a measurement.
{"reaction": "InCl2Br → InCl2 + Br", "what": "Loss of Br from bromodichloroindium as a radical, in the gas", "about": "Each species is calculated as one uncharged molecule in vacuum, in its lowest form found, whatever its form in a real solid, liquid or vapour. Molecules are chosen to fill series, and some have never been made.", "series": ["Loss of Br from MCl2Br as a radical, in the gas", "Loss of X from InCl2X as a radical, in the gas", "Loss of Br from InBrZ2 as a radical, in the gas"], "method": {"program": "The DFT code, in Gaussian basis sets, with all electrons and scalar relativity (X2C).", "structures": "Shapes, conformers and spins were searched with the learned potential OrbMol-v2. The lowest few of each spin were then relaxed in PBE0-D3(BJ), which also gave the harmonic vibrations. That used x2c-TZVPPall on C and H, and the energies' basis on other atoms.", "energies": "Single points on those structures, each with a search for lower electronic states, in x2c-TZVPPall (quadruple zeta from K on) with added diffuse functions, and with no counterpoise correction. Open shells are unrestricted, and so is a singlet where that lowers it. Each species has the spin that is lowest in ωB97M-V, which is the main method. ωB97M(2) is a double hybrid.", "CCSD(T)": "On restricted Hartree–Fock orbitals, in x2c-TZVPPall, plus MP2's change on going to x2c-QZVPPall with added diffuse functions. Hf to Hg instead have cc-pwCVTZ-PP and cc-pwCVQZ-PP, with core potentials. The valence is correlated, with any shells just under it, and the rest is frozen. It isn't extrapolated to a complete basis.", "thermal_terms": "An ideal gas at 1 bar, of rigid rotors with PBE0-D3(BJ)'s unscaled harmonic vibrations. The entropy of modes under about 100 cm⁻¹ is damped by Grimme's formula. Only one conformer counts, so entropies and free energies of floppy molecules are rough. All the methods share these terms, and the spin–orbit shift.", "charges_and_bond_orders": "Intrinsic charges and spin populations come from the DFT code's own form of intrinsic atomic orbitals, and bond orders are Wiberg–Mayer indices in similar orbitals.", "spin_orbit_coupling": "Its shift is that of self-consistent two-component PBE0, in a triple-zeta basis with spin–orbit core potentials on heavy atoms. A light degenerate radical has its first-order lowering instead, and a free F, Cl or Br atom has its hydride's shift plus that lowering (an atom's from the DFT code's built-in PBE atom)."}, "check_against_measurements": "This reaction counts as unchecked, as the check had too few cases like it. On 36 measured main-group bond enthalpies (nearly all to H, halogens or alkyls, and none of them to Ga or In), ωB97M-V is off by a mean of 10 kJ/mol (3.1%), and passes the marks that were set beforehand.", "check_of_the_search": "Of 139 random reactions that were searched again, with 2.5 times the effort and other random starts, 0 of 263 species and 2 of 32 saddles came out over 4 kJ/mol lower. The largest fall in a barrier was 41 kJ/mol (13%). The reaction enthalpies moved by a mean of 0.1 kJ/mol (0.04%). That leaves out 1 whose repeat hadn't ended.", "products_less_reactants": {"enthalpy_at_298_K_kJ_per_mol": {"ωB97M-V": 304.1, "PBE0-D3(BJ)": 304.8, "r²SCAN-D4": 305.4, "ωB97M(2)": 313.2, "CCSD(T)": 309.4}, "agreement": "The 5 values agree on its sign. They span 9 kJ/mol, or 3% of ωB97M-V's.", "its_parts_kJ_per_mol": {"ωB97M-V electronic energy": 321.2, "spin–orbit shift": -15.1, "PBE0-D3(BJ) zero-point energy": -3.1, "heating to 298 K": 1.2}, "PBE0-D3(BJ)_entropy_at_298_K_J_per_mol_K": 132, "ωB97M-V_Gibbs_energy_at_1_bar_kJ_per_mol": {"298 K": 265, "500 K": 237, "700 K": 209}, "D3(BJ)_dispersion's_part_of_PBE0's_value_kJ_per_mol": 5.2}, "the_broken_bond_in_PBE0-D3(BJ)": {"ligand": "Br", "distances_Å": {"In–Br": 2.428}, "bond_order": 1.0, "relaxed_force_constant_N_per_m": 201, "ligand's_intrinsic_charge_e": -0.27, "ligand's_Bader_charge_e": -0.47, "electronic_energy_to_part_the_unrelaxed_fragments_kJ_per_mol": 324, "their_relaxation_afterwards_kJ_per_mol": {"the rest": -4, "the ligand": 0}}, "ceilings_on_the_rate": {"method": "A rough ceiling, as no path was searched: the equilibrium constant, times the rate at which the two products would rejoin if every collision of hard spheres 5 Å across did so, and at most kT/h. A barrier to rejoining, a change of spin or the need to line up makes the real rate lower, perhaps by powers of ten. It's the forward rate alone, in the high-pressure limit, so a small molecule at a reactor's pressure can be far slower, and a surface far faster. The rates aren't checked against measurements, and an error of 10 kJ/mol changes one 8-fold at 300 °C. The methods share their entropies, whose error can be tenfold too, and isn't in the spread.", "200 °C": {"log10_of_the_rate_per_s": {"ωB97M-V": -16.9, "PBE0-D3(BJ)": -16.9, "r²SCAN-D4": -17.0, "ωB97M(2)": -17.9, "CCSD(T)": -17.5}, "spread_across_methods_in_powers_of_ten": 1.0, "in_ωB97M-V": {"set_by": "the products' parting", "ΔH_kJ_per_mol": 304, "log10_of_the_prefactor_of_exp(−ΔH/RT)_per_s": 16.6}}, "300 °C": {"log10_of_the_rate_per_s": {"ωB97M-V": -11.0, "PBE0-D3(BJ)": -11.1, "r²SCAN-D4": -11.1, "ωB97M(2)": -11.8, "CCSD(T)": -11.5}, "spread_across_methods_in_powers_of_ten": 0.8, "in_ωB97M-V": {"set_by": "the products' parting", "ΔH_kJ_per_mol": 303, "log10_of_the_prefactor_of_exp(−ΔH/RT)_per_s": 16.6}}, "400 °C": {"log10_of_the_rate_per_s": {"ωB97M-V": -6.9, "PBE0-D3(BJ)": -7.0, "r²SCAN-D4": -7.0, "ωB97M(2)": -7.6, "CCSD(T)": -7.3}, "spread_across_methods_in_powers_of_ten": 0.7, "in_ωB97M-V": {"set_by": "the products' parting", "ΔH_kJ_per_mol": 303, "log10_of_the_prefactor_of_exp(−ΔH/RT)_per_s": 16.6}}}, "species": [{"species": "InCl2Br", "name": "bromodichloroindium", "formula": "BrCl2In", "spin": "singlet", "starts_relaxed": {"by the learned potential": 16, "by DFT, until clearly higher": 3}, "in_PBE0-D3(BJ)": {"bonds_to_the_centre": [{"ligand": "Cl", "count": 2, "distances_Å": {"In–Cl": 2.298}, "bond_order": 0.92, "relaxed_force_constant_N_per_m": 228, "ligand's_intrinsic_charge_e": -0.35}, {"ligand": "Br", "count": 1, "distances_Å": {"In–Br": 2.428}, "bond_order": 1.0, "relaxed_force_constant_N_per_m": 201, "ligand's_intrinsic_charge_e": -0.27}], "angles_degrees": {"Br–In–Cl": [121], "Cl–In–Cl": [119]}, "centre's_charge_e": {"intrinsic": 0.96, "Bader": 1.56}, "dipole_moment_D": 0.53, "highest_filled_level_eV": -8.96, "orbital_gap_eV": 6.02, "zero_point_energy_kJ_per_mol": 7.6, "entropy_at_298_K_J_per_mol_K": 355, "strongest_harmonic_infrared_bands_[cm⁻¹,km/mol]": [[258, 15], [370, 44], [392, 69]], "atoms_Å": "In 0.000 0.000 0.000; Cl 0.615 -1.387 -1.727; Cl -0.022 2.269 -0.362; Br -0.613 -0.915 2.163"}}, {"species": "InCl2", "name": "indium dichloride", "formula": "Cl2In", "spin": "doublet", "⟨S²⟩_in_ωB97M-V": 0.755, "starts_relaxed": {"by the learned potential": 8, "by DFT, until clearly higher": 3}, "in_PBE0-D3(BJ)": {"bonds_to_the_centre": [{"ligand": "Cl", "count": 2, "distances_Å": {"In–Cl": 2.352}, "bond_order": 0.95, "relaxed_force_constant_N_per_m": 178, "ligand's_intrinsic_charge_e": -0.36}], "angles_degrees": {"Cl–In–Cl": [119]}, "centre's_charge_e": {"intrinsic": 0.72, "Bader": 1.12}, "centre's_intrinsic_spin_population": 0.67, "dipole_moment_D": 2.57, "highest_filled_level_eV": -7.11, "orbital_gap_eV": 2.65, "zero_point_energy_kJ_per_mol": 4.5, "entropy_at_298_K_J_per_mol_K": 312, "strongest_harmonic_infrared_bands_[cm⁻¹,km/mol]": [[320, 19], [349, 82]], "atoms_Å": "In 0.000 0.000 0.000; Cl -2.211 -0.617 0.513; Cl 1.285 -1.389 -1.397"}}, {"species": "Br", "name": "bromine atom", "formula": "Br", "smiles": "[Br]", "spin": "doublet", "⟨S²⟩_in_ωB97M-V": 0.752}], "run_times": ["search over shapes, conformers and spins, with the learned potential OrbMol-v2, 2 runs (3 to 4 atoms): 12 to 23 s each on 4 vCPUs (AMD EPYC).", "PBE0-D3(BJ) relaxations and vibrations, in the DFT code, 3 runs (1 to 4 atoms): 7 to 269 s each on 4 vCPUs (AMD EPYC, Intel Xeon).", "single points in four functionals, with PBE0's charges and bond orders, in the DFT code, 3 runs (1 to 4 atoms): 12 to 75 s each on 4 vCPUs (AMD EPYC, Intel Xeon).", "PBE0 single points without and with spin–orbit coupling, in the DFT code, 3 runs (2 to 4 atoms): 3 to 23 s each on 4 vCPUs (AMD EPYC).", "CCSD(T) in a triple-zeta basis, and MP2 in a quadruple-zeta one, in the DFT code, 2 runs (3 to 4 atoms): 14 to 25 s each on 8 vCPUs (AMD EPYC).", "CCSD(T) in a triple-zeta basis, and MP2 in a quadruple-zeta one, in the DFT code (1 atoms): 4 s on 4 vCPUs (AMD EPYC).", "PBE0-D3(BJ) single points of the two unrelaxed fragments, in the DFT code (3 atoms): 4 s on 4 vCPUs (AMD EPYC)."]}